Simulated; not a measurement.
{"formula": "Ag3AuF8", "space_group": "C222", "property": "plasma frequency and Fermi velocity", "method": {"name": "r²SCAN", "program": "The DFT code and BoltzTraP2 26.3.1", "known_error": "In our tests on 28 metals, its plasma frequencies missed the measured ones by 13% in the median and were mostly too high, most of all in the magnets Fe and FeSn, at 1.7 and 2.6 times the measured."}, "notes": ["BoltzTraP2 interpolated the bands from 283 irreducible k-points. The sums over the Fermi surface are at 300 K, without spin–orbit coupling. The plasma frequency is Drude's, unscreened. All electrons are taken to have one mean free path λ, which isn't calculated. Correlations that make electrons heavier are left out.", "These are the figures of the magnetic order that is given, and can change much with that order.", "The remaining notes are on the crystal's structure and ground state.", "Without a U, r²SCAN can turn an insulating oxide or halide with moments into a metal.", "r²SCAN can give a metal moments that are too large, or that the real one lacks, and can choose the wrong order."], "values": {"plasma_frequency_eV": 1.12, "rms_fermi_velocity_1e5_m_per_s": 1.4, "resistivity_times_mean_free_path_1e-16_ohm_m2": 76.0, "lowest_plasma_frequency_eV": 0.43, "highest_plasma_frequency_eV": 1.77, "resistivity_times_mean_free_path_along_best_axis_1e-16_ohm_m2": 38.7, "resistivity_times_mean_free_path_along_worst_axis_1e-16_ohm_m2": 254}, "structure": {"cell": {"a": 5.413, "b": 11.318, "c": 6.567}, "sites": [["Ag", "2a", 0, 0, 0], ["Ag", "4k", 0.25, 0.25, 0.7465], ["Au", "2d", 0, 0, 0.5], ["F", "4g", 0, 0.195, 0], ["F", "4h", 0, 0.2399, 0.5], ["F", "8l", 0.2511, 0.4958, 0.7112]], "relaxed_in": "r²SCAN", "starting_structure": "a calculated one from the Alexandria database"}, "ground_state": {"method": "r²SCAN", "program": "dft", "energy_above_hull_meV_per_atom": 116, "magnetic_order": "antiferromagnetic"}, "notes_on_the_results": {"notes": ["The plasma frequency is 1.77 eV along a, 0.67 along c and 0.43 along b, with a root mean square of 1.12. On their own k-mesh, these sums have 0.41 states per eV and atom at the Fermi level.", "The resistivity times λ is 38.7 × 10⁻¹⁶ Ω m² along a, 104 along c and 254 along b, with a harmonic mean of 76.0."]}, "run_times": {"this_property": ["r²SCAN single point with band energies, 5 runs (24 atoms, 240 k-points, spin-polarised): from 90 s (bands at 50 k-points) to 4.3 min (bands at 320 k-points) on 16 vCPUs (AMD EPYC), summing to 14 min.", "BoltzTraP2, band interpolation and Boltzmann transport, 3 runs (24 atoms, 10 bands): from 4 s (50 irreducible k-points) to 4 s (283 irreducible k-points) on 4 vCPUs (Intel Xeon), summing to 12 s.", "Together these used 3.9 vCPU-hours."]}}